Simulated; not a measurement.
{"formula": "C6H16Cl2N2Pd", "space_group": "Cc", "property": "band gap under pressure", "method": {"name": "r²SCAN+rVV10, from cells of slightly less and more volume with the shape and atoms relaxed, at 0 K", "program": "dft", "known_error": "In our tests of r²SCAN on nine mostly stiff crystals without moments, the gap's dE/d ln V was on average 1.0 eV from the measured one and its dE/dP 7 meV per GPa, though a soft crystal's error per GPa can be many times that."}, "notes": ["Its molecules, chains or layers are only weakly bound to one another, so the modulus, and any slope per GPa, is rough.", "The remaining notes are on the crystal's structure and ground state.", "In a crystal of molecules, the gap in r²SCAN+rVV10 was typically 35 to 45% narrower than by G₀W₀ in our tests."], "caution": "Some of these results are doubtful; see the notes after them.", "values": {"gap_slope_with_pressure_meV_per_GPa": 12.3, "gap_slope_with_log_volume_eV": -0.17, "least_direct_gap_slope_with_log_volume_eV": -0.25, "hydrostatic_bulk_modulus_GPa": 13.8}, "structure": {"cell": {"a": 15.931, "b": 5.856, "c": 11.736, "beta": 114.75}, "sites": [["N", "4a", 0, 0.0191, 0], ["N", "4a", 0.1847, 0.1516, 0.1422], ["H", "4a", 0.0162, 0.2659, 0.877], ["H", "4a", 0.0547, 0.2312, 0.419], ["H", "4a", 0.0898, 0.2529, 0.5833], ["H", "4a", 0.1479, 0.122, 0.9488], ["H", "4a", 0.1976, 0.1318, 0.7607], ["H", "4a", 0.2031, 0.4482, 0.0535], ["H", "4a", 0.2199, 0.1006, 0.5392], ["H", "4a", 0.2527, 0.1231, 0.3385], ["H", "4a", 0.2616, 0.4485, 0.2206], ["H", "4a", 0.3022, 0.0416, 0.7532], ["H", "4a", 0.3042, 0.2784, 0.1298], ["H", "4a", 0.3666, 0.4797, 0.9932], ["H", "4a", 0.4054, 0.25, 0.927], ["H", "4a", 0.4071, 0.2399, 0.3831], ["H", "4a", 0.4379, 0.4613, 0.3022], ["H", "4a", 0.4506, 0.2819, 0.0926], ["Pd", "4a", 0.0598, 0.2459, 0.1473], ["C", "4a", 0.0766, 0.1332, 0.5062], ["C", "4a", 0.1607, 0.0074, 0.0277], ["C", "4a", 0.2377, 0.0159, 0.2564], ["C", "4a", 0.2421, 0.3456, 0.1362], ["C", "4a", 0.4255, 0.3739, 0.0039], ["C", "4a", 0.4633, 0.3451, 0.3828], ["Cl", "4a", 0.1352, 0.4985, 0.3102], ["Cl", "4a", 0.4184, 0.1626, 0.6492]], "relaxed_in": "r²SCAN+rVV10", "starting_structure": "a measured one from the Crystallography Open Database"}, "ground_state": {"method": "r²SCAN+rVV10", "program": "dft", "energy_above_hull_meV_per_atom": 156, "band_gap_eV": 2.67, "magnetic_order": "none"}, "notes_on_the_results": {"notes": ["With 2% less and more volume (steps of 0.02 in ln V), and the shape and atoms relaxed, the pressure changes by +0.30 and −0.25 GPa, which is a bulk modulus of 13.8 GPa. Each 1% of volume changes a by 0.25%, b by 0.48% and c by 0.19%, and the angles too.", "The r²SCAN+rVV10 gap changes by +4 meV when squeezed and by −3 meV when stretched, so dE/d ln V is −0.17 eV and dE/dP is 12.3 meV per GPa.", "The least direct gap changes by +6 meV when squeezed and by −5 meV when stretched, so its dE/d ln V is −0.25 eV and its dE/dP is 18.3 meV per GPa.", "A slope of under 1 eV in the volume is within the method's error, so even its sign is unsure."]}, "run_times": {"this_property": ["r²SCAN+rVV10 relaxation in a fixed cell, 9 runs (54 atoms, 100 k-points): from 34 s (1 step) to 2.4 min (6 steps) on 16 vCPUs (Intel Xeon), summing to 12 min.", "r²SCAN+rVV10 single point with band energies, 3 runs (54 atoms, 24 k-points, bands at 26 k-points): 16 to 28 s each on 16 vCPUs (Intel Xeon), summing to 62 s.", "Together these used 3.4 vCPU-hours."]}}